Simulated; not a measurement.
{"what": "The least recoil energy that knocks HfF₃(OH₂) off a surface, as in sputtering and in the ion step of plasma atomic layer etching", "surface": "bare amorphous HfO₂, then modified (added HF: 12 in the cell, or 10.0 per nm²)", "kick": "It's given to the group HfF₃(OH₂), led by its Hf, along the outward normal. All its atoms get the same velocity, whereas a real collision usually hits one. Of a recoil of the Hf alone, only 70% would be the motion of the group as a whole, so its threshold could be quite different.", "series": "Other records change the material, its ending, the modifier, its coverage, the kicked atoms or the angle.", "method": "Born–Oppenheimer molecular dynamics in plane-wave PAW DFT, with r²SCAN in VASP, a cutoff of 400 eV and no dipole correction. It has Γ alone, Gaussian smearing of 0.08 eV, whose free energy it follows, and the PAW files F, H, Hf_pv and O.", "search": "The kicked atoms are given one common velocity, and the rest start still, at 0 K. Velocity Verlet moves them on VASP's forces, with no thermostat and a time step that keeps each move under about 0.1 Å. As bonds stretch, the electrons are solved again from spin-polarised starts, and a lower state is taken. A trial near the threshold then goes back to about where that state became the lower. The energy that it still gains is added to the outward motion of the kicked atoms and their ligands. A trial ends once the leading atom has turned back, or has come clear, with whatever it carries, by 2.5 Å more than the covalent radii's sum and at least 4 Å, or by 0.8 Å less once it's over the whole slab and pulled by under 0.2 eV/Å. One that does neither in 1.6 ps or 700 steps, or that nears the slab's next image, counts as not leaving. One that is clear counts as leaving if it has energy to spare. That is its kinetic energy along the normal, less the binding that remains and the numerical drift of the total energy, of which a hot molecule, or one with atoms that weren't kicked, is charged only its rise's share. The binding comes from the slab and the fragment calculated apart, each neutral and as it stands. Kicks are tried until one that takes it off and one that doesn't lie within 6%. That assumes that a stronger kick never does less, which can fail where the atom runs into others or can take them with it. Where that seemed likely, a weaker kick was tried too.", "limits": "This is one site and one direction, and counts only the first flight. What leaves is taken to be neutral, and the electrons stay in their lowest state that was found. Their total spin is free to change, which a real flight may be too quick for, and would then cost more. There are no vibrations, which would spread the threshold, and no spin–orbit coupling, which would lower it for a heavy open-shell atom. It isn't the ion energy at which sputtering begins, since an ion passes on only part of its energy, and that has to be turned outwards.", "check_against_measurements": "Three thresholds in r²SCAN were checked against electron-beam damage. A threshold's largest part is the energy to free an atom, which was checked by 24 elements' cohesive energies, without zero-point or spin–orbit terms. In r²SCAN those are a mean of 0.36 eV (6%) off, and the differences between elements 0.51 eV (25%), of which 94% have the right sign. The three thresholds meet the marks that were set beforehand, and those differences miss theirs, of 20%. Neither check has a surface of this sort, so it's unchecked.", "slab": "Hf₂₈F₁₂H₁₈O₅₉, over 119 Å². The slab was cut from a glass that the learned potential PET-MAD-S 1.6 quenched from the melt, and that r²SCAN+rVV10 relaxed to zero stress. Its lower part is held, and carries three split water molecules. That potential placed the water, and annealed the slab, and r²SCAN+rVV10 then chose among several forms. Of the surface before its modification: This is one patch of 1.2 nm² of one glass, whose sites differ from each other and from other patches'. The modified layer is the lowest, in r²SCAN+rVV10 in our DFT code, of those that learned potentials proposed after 10,182 trial structures. A plasma leaves a layer that is less ordered, and often thicker. Its lattice is r²SCAN+rVV10's, from our DFT code. Its free atoms were relaxed in r²SCAN in VASP, to a largest force of 0.04 eV/Å.", "threshold_in_r²SCAN": {"eV": 5.16, "between_eV": [5.019, 5.295], "found": "as the middle of those two kicks, to within 2.7%", "the_Hf_leaves_just_above_it_as": "HfF₄"}, "the_kicked_atoms": {"about": "In r²SCAN, before the kick. Bonds are judged by distance, up to 1.25 times the covalent radii's sum, but none is counted between a compound's cations, and only one for an H on a non-metal. Bader's charges scatter by about 0.1 e between like atoms.", "kicked_mass_Da": 253.5, "depth_of_the_Hf_under_the_highest_atom_Å": 1.15, "bonds_to_the_rest_Å": {"Hf–F": [2.06, 2.22, 2.25]}, "bonds_within_the_group_Å": {"Hf–O": [2.18], "Hf–F": [1.9, 1.99, 1.99], "O–H": [0.98, 0.99]}, "Bader_charges_e": {"the_kicked_Hf": 2.79, "the_whole_group": 0.74, "mean_of_the_atoms_that_hold_it": {"F": -0.77}}, "the_slab's_gap_on_these_k_points_eV": 4.38}, "frozen_removal_energy": {"about": "The energy to take the kicked atoms far away with every atom frozen, theirs and the slab's, as single points on the r²SCAN structure. The slab and the free atoms are each neutral, and each the lowest that a few starting spins led to. The other methods start from r²SCAN's electronic states, and only rVV10 has long-range dispersion. Nothing relaxes, so it's more than a desorption energy.", "eV": {"r²SCAN": 10.84, "r²SCAN+rVV10": 11.22, "PBEsol": 10.34, "RPBE": 8.71, "HSE06": 11.11}, "the_methods": "agree that it costs energy", "spread_eV": 2.52, "spread_%_of_r²SCAN's": 23.2, "moments_in_r²SCAN_μB": {"free HfF₃(OH₂)": 1, "the slab that is left": 0.99}}, "trials_in_r²SCAN": [{"kick_eV": 4.266, "outcome": "the Hf turned back", "after_fs": 741, "steps_calculated": 494, "highest_rise_of_the_group's_centre_Å": 2.88, "drift_of_the_total_energy_%_of_the_kick": 24.7}, {"kick_eV": 4.757, "outcome": "the Hf turned back", "after_fs": 982, "steps_calculated": 655, "highest_rise_of_the_group's_centre_Å": 3.9, "drift_of_the_total_energy_%_of_the_kick": 29.4}, {"kick_eV": 5.019, "outcome": "HfF₄(OH₂) comes clear, but would fall back", "after_fs": 624, "steps_calculated": 416, "highest_rise_of_the_group's_centre_Å": 4.06, "binding_that_remains_eV": 0.07, "spare_eV": -0.07, "drift_of_the_total_energy_%_of_the_kick": 18.6}, {"kick_eV": 5.295, "outcome": "HfF₄ leaves", "kicked_atoms_that_the_Hf_left_behind": ["H₂O"], "after_fs": 561, "steps_calculated": 374, "highest_rise_of_the_group's_centre_Å": 4.51, "binding_that_remains_eV": 0.04, "spare_eV": 0.15, "drift_of_the_total_energy_%_of_the_kick": 17.4}, {"kick_eV": 6.367, "outcome": "HfF₄ leaves", "kicked_atoms_that_the_Hf_left_behind": ["H₂O"], "after_fs": 376, "steps_calculated": 251, "highest_rise_of_the_group's_centre_Å": 4.45, "binding_that_remains_eV": 0.07, "spare_eV": 0.87, "drift_of_the_total_energy_%_of_the_kick": 10.0}, {"kick_eV": 6.717, "outcome": "HfF₄ leaves", "after_fs": 402, "steps_calculated": 268, "highest_rise_of_the_group's_centre_Å": 4.91, "spare_eV": 0.9, "drift_of_the_total_energy_%_of_the_kick": 9.7}, {"kick_eV": 9.288, "outcome": "HfF₄(OH₂) leaves", "after_fs": 243, "steps_calculated": 162, "highest_rise_of_the_group's_centre_Å": 4.26, "kinetic_energy_along_the_normal_eV": 3.13, "binding_that_remains_eV": 0.29, "spare_eV": 2.69, "drift_of_the_total_energy_%_of_the_kick": 5.5}, {"kick_eV": 15.48, "outcome": "HfF₄(OH₂) leaves", "after_fs": 183, "steps_calculated": 131, "highest_rise_of_the_group's_centre_Å": 4.83, "kinetic_energy_along_the_normal_eV": 8.43, "binding_that_remains_eV": 0.35, "spare_eV": 7.88, "drift_of_the_total_energy_%_of_the_kick": 3.2}], "the_slowest_flight_that_left": {"about": "In r²SCAN, after the kick of 5.295 eV. The rise, the kinetic energy and the pull are along the normal, for the centre of mass of the kicked atoms with any ligands that hung on them, less any that have broken away. Their moment is that within the PAW spheres, which hold only part of it.", "columns": ["fs", "rise_Å", "kinetic_energy_eV", "the_cell's_potential_energy_eV", "pull_back_eV_per_Å", "moment_μB"], "rows": [[26.8, 0.5, 3.73, 1.25, 4.51, 0.0], [62.8, 1.0, 1.74, 2.27, 1.6, 0.0], [106.3, 1.51, 1.41, 2.77, 2.88, 0.0], [157.3, 2.0, 1.19, 3.08, 2.55, 0.0], [218.8, 2.5, 0.91, 3.25, 0.45, 0.0], [283.3, 3.01, 0.6, 3.7, 2.43, 0.0], [385.3, 3.5, 0.28, 3.91, -0.7, 0.0], [485.8, 4.2, 0.2, 4.07, 0.09, 0.0], [559.3, 4.51, 0.31, 4.32, -0.7, 0.0]], "hardest_pull_eV_per_Å": 4.64, "at_a_rise_of_Å": 0.6, "as_HfF₄_comes_clear": {"angle_from_the_normal_deg": 19, "kinetic_energy_of_its_sideways_motion_eV": 0.04, "kinetic_energy_of_its_rotation_and_vibration_eV": 0.53, "kinetic_energy_of_the_slab_eV": 1.04, "largest_move_of_an_atom_of_the_slab_Å": 3.47}}, "tests_of_the_method": {"The frozen removal energy in r²SCAN on a shifted 2×2 mesh": {"eV": 10.85, "difference_eV": 0.01, "difference_%": 0.1}}, "structure": {"about": "In Å, with atoms counted from 0.", "cell": [[11.045, 0.0, 0.0], [-0.301, 10.819, 0.0], [0.0, 0.0, 27.3]], "symbols": ["O", "O", "O", "Hf", "Hf", "O", "O", "O", "Hf", "O", "Hf", "Hf", "O", "O", "O", "O", "O", "Hf", "O", "Hf", "Hf", "O", "O", "O", "O", "O", "O", "Hf", "O", "O", "Hf", "O", "Hf", "Hf", "O", "Hf", "O", "O", "O", "Hf", "O", "H", "H", "O", "H", "H", "O", "H", "H", "O", "Hf", "O", "O", "O", "O", "O", "Hf", "Hf", "O", "O", "Hf", "O", "O", "Hf", "O", "O", "O", "O", "Hf", "O", "Hf", "O", "Hf", "O", "O", "O", "O", "Hf", "O", "Hf", "O", "Hf", "Hf", "O", "O", "O", "O", "Hf", "O", "O", "O", "O", "Hf", "F", "H", "F", "H", "H", "H", "F", "H", "F", "H", "H", "H", "F", "F", "F", "H", "H", "F", "F", "H", "F", "F", "H", "F"], "positions": [[4.261, 1.958, 4.916], [9.528, 8.735, 4.066], [10.165, 4.413, 4.75], [1.026, 4.792, 4.981], [-0.088, 9.996, 4.558], [4.146, 7.474, 2.655], [6.901, 8.256, 4.61], [1.971, 3.436, 3.627], [3.057, 7.979, 4.209], [5.046, 4.194, 6.951], [2.333, 1.742, 4.914], [5.618, 2.347, 6.356], [9.872, 0.572, 5.287], [7.57, 2.533, 5.751], [1.544, 9.102, 3.87], [0.983, 5.385, 6.872], [2.018, 6.307, 4.3], [8.725, 8.243, 5.782], [9.403, 6.454, 6.39], [8.717, 4.309, 6.109], [5.617, 9.168, 6.042], [10.53, 9.066, 6.431], [4.279, 2.08, 8.061], [5.564, 0.263, 6.567], [1.72, 0.124, 5.932], [3.958, 7.954, 6.117], [6.887, 7.56, 6.973], [8.797, 1.012, 6.78], [7.66, 9.826, 6.836], [9.74, 2.813, 7.216], [-0.152, 6.857, 7.828], [7.726, 4.499, 7.956], [0.732, 10.249, 7.7], [0.517, 3.438, 7.92], [1.548, 3.061, 6.13], [6.206, 5.764, 7.69], [1.466, 8.172, 7.661], [6.846, 1.814, 8.203], [5.192, 9.052, 8.168], [3.387, 7.977, 8.179], [6.962, 5.309, 5.578], [6.879, 6.044, 4.958], [6.892, 8.544, 3.691], [1.034, 0.885, 3.479], [0.503, 1.544, 3.021], [2.618, 3.776, 3.006], [4.565, 9.685, 4.312], [4.377, 10.627, 4.22], [3.936, 6.808, 2.0], [4.215, 6.145, 8.307], [3.983, 3.959, 8.784], [9.36, 8.087, 8.743], [9.985, 0.17, 8.228], [10.354, 5.048, 8.685], [5.75, 4.11, 9.772], [2.796, 10.218, 8.564], [5.215, 0.336, 8.61], [7.314, 8.69, 8.791], [0.99, 1.479, 8.356], [3.756, 2.828, 10.547], [7.544, 3.161, 9.567], [-0.037, 3.08, 10.275], [0.392, 6.937, 9.976], [5.199, 3.341, 11.813], [6.743, 6.837, 9.478], [0.434, 9.844, 9.711], [4.444, 0.159, 10.501], [6.658, 10.474, 9.589], [10.764, 1.023, 9.967], [8.293, 4.743, 10.685], [10.321, 5.102, 10.707], [8.836, 1.689, 10.206], [2.28, 10.14, 10.654], [2.029, 3.995, 9.163], [6.657, 2.105, 11.244], [7.925, 8.684, 10.825], [2.978, 8.164, 10.206], [10.027, 8.554, 10.652], [5.806, 5.332, 12.044], [7.451, 6.553, 11.381], [5.925, 3.472, 13.895], [7.58, 11.059, 11.263], [4.808, -0.047, 14.138], [1.587, 1.098, 11.057], [9.578, 10.491, 11.316], [8.378, 0.569, 13.409], [1.088, 5.037, 11.661], [1.897, 3.145, 11.18], [9.478, 6.813, 11.604], [0.891, 2.743, 13.196], [4.685, 8.599, 14.181], [0.9, 8.631, 11.914], [2.034, 6.784, 11.331], [-1.142, 4.182, 12.679], [-2.167, 4.759, 13.169], [6.182, -0.365, 12.391], [5.002, 0.178, 11.294], [0.978, 8.846, 12.856], [5.535, 5.705, 12.896], [-3.014, 5.28, 13.449], [7.762, 0.199, 14.111], [4.536, 1.535, 12.85], [1.492, 3.065, 13.885], [3.925, 8.057, 13.88], [5.673, 2.796, 14.586], [3.373, -0.743, 12.599], [5.062, 1.559, 15.288], [2.753, 7.065, 13.131], [6.712, 3.997, 14.113], [5.51, 8.22, 13.787], [3.461, 5.532, 10.724], [6.609, -0.384, 14.912], [0.083, 3.317, 13.212], [3.286, -0.408, 15.211], [3.286, 3.74, 12.753], [9.298, 0.47, 13.683], [6.7, 7.563, 12.926]], "held_atoms": [0, 1, 2, 3, 4, 5, 6, 7, 8, 9, 10, 11, 12, 13, 14, 15, 16, 17, 18, 19, 20, 21, 22, 23, 24, 25, 26, 27, 28, 29, 30, 31, 32, 33, 34, 35, 36, 37, 38, 39, 40, 41, 42, 43, 44, 45, 46, 47, 48], "kicked_atoms": [82, 90, 103, 109, 106, 111, 113], "direction_of_the_kick": [0, 0, 1], "moves_of_over_0.2_Å_by_the_end_of_the_trial_at_5.295_eV": {"O 80": [0.38, -0.14, -0.16], "Hf 82": [0.64, 0.8, 4.81], "O 85": [0.11, 0.83, -0.2], "O 90": [0.39, 3.25, 0.08], "H 94": [0.06, 0.24, 0.13], "F 95": [0.29, 0.01, 0.14], "H 96": [0.01, -0.19, 0.11], "H 98": [-0.08, 0.32, -0.14], "F 99": [0.11, 0.28, 0.12], "H 100": [0.36, 2.08, -0.7], "F 101": [0.27, 0.2, 7.57], "H 102": [-0.12, -0.23, 0.0], "H 103": [0.31, 3.39, 0.63], "H 104": [0.44, -0.17, -0.18], "F 105": [-0.34, 0.05, 0.07], "F 106": [1.05, -2.18, 4.78], "H 108": [-0.1, 0.22, -0.1], "H 109": [0.04, 3.0, -0.12], "F 110": [0.05, 0.04, 0.25], "F 111": [0.33, 2.01, 3.47], "F 113": [0.85, 0.85, 2.48], "F 114": [0.14, -0.46, 0.16], "H 115": [0.15, 1.01, -0.51], "F 116": [-0.14, 0.11, -0.16]}}, "run_times": ["r²SCAN relaxation in VASP (117 atoms): 514 s on 32 vCPUs (AMD EPYC).", "single point in VASP (r²SCAN), 10 runs (109 to 117 atoms): 87 to 1,558 s each on 32 vCPUs (AMD EPYC, Intel Xeon).", "single points of a free atom or molecule in VASP, in several spin states (r²SCAN), 7 runs (5 to 8 atoms): 232 to 737 s each on 16 vCPUs (AMD EPYC, Intel Xeon).", "a leg of a r²SCAN trajectory in VASP, 28 runs (117 atoms): 179 to 5,256 s each on 32 vCPUs (AMD EPYC, Intel Xeon).", "single points in VASP (r²SCAN, r²SCAN+rVV10, PBEsol, RPBE), 2 runs (110 to 117 atoms): 215 to 815 s each on 32 vCPUs (AMD EPYC).", "single points of a free atom or molecule in VASP, in several spin states (r²SCAN, r²SCAN+rVV10, PBEsol, RPBE) (7 atoms): 381 s on 16 vCPUs (AMD EPYC).", "r²SCAN single point in VASP, with Bader's charges by critic2 (117 atoms): 169 s on 32 vCPUs (AMD EPYC).", "single points in VASP (r²SCAN, HSE06), 2 runs (110 to 117 atoms): 1,049 to 2,942 s each on 32 vCPUs (AMD EPYC).", "single points of a free atom or molecule in VASP, in several spin states (r²SCAN, HSE06) (7 atoms): 335 s on 16 vCPUs (Intel Xeon)."]}